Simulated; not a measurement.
{"formula": "MgPtCu2", "space_group": "I-4m2", "property": "orbital make-up of the electronic states", "method": {"name": "r²SCAN, with Löwdin's projections of the states", "program": "our DFT code", "known_error": "In our tests on 61 crystals, our DFT code and VASP agreed within 0.05 eV on a centre and 1 point on a share nine times in ten, but another choice of orbitals often changes a share by 10 to 60% of itself, and typically moves a centre by 0.1 eV, or by 0.3 for an early metal's d and 0.7 for a metal's p."}, "notes": ["Our DFT code projects the states on free atoms' orbitals, made orthogonal by Löwdin's method, and our own script averages over energy, so counts and shares are approximate.", "A shell's centre is the mean energy of the middle 80% of its filled states, over all its element's atoms, and its marks are the means around their 10% and 90% points. Its count includes its share of the bonds, so a formally empty shell has one too.", "Energies are from the Fermi level, and states are counted down to −12 eV. A shell may have gaps between its marks, so its centre is a mean and needn't be a level. Weight in a distant band can pull a mark far out, and the centre too.", "Densities of states are of both spins, and are converged to about 5%, except beside narrow peaks and in dips. Those at the Fermi level are averaged over about 0.1 eV, so beside a steep edge they take in its tail.", "These states are calculated without spin–orbit coupling, which would split Pt 5d."], "caution": "Some of these results are doubtful; see the notes after them.", "structure": {"cell": {"a": 3.812, "c": 7.522}, "sites": [["Mg", "2a", 0, 0, 0], ["Pt", "2c", 0, 0.5, 0.25], ["Cu", "2b", 0, 0, 0.5], ["Cu", "2d", 0, 0.5, 0.75]], "relaxed_in": "r²SCAN", "starting_structure": "a calculated one from the Alexandria database"}, "values": {"filled_shells": {"Pt 5d": {"electrons_per_atom": 9.4, "centre_eV": -3.36, "lower_mark_eV": -5.1, "upper_mark_eV": -1.4}, "Cu 3d": {"electrons_per_atom": 9.8, "centre_eV": -2.87, "lower_mark_eV": -4.4, "upper_mark_eV": -1.7}}, "states_at_the_fermi_level_per_eV_per_atom": 0.25, "mean_states_per_eV_per_atom_in_ranges_from_the_fermi_level": {"−1.5 to 0 eV": 0.51, "−0.3 to 0 eV": 0.25, "0 to 0.3 eV": 0.25, "0 to 1.5 eV": 0.28}, "shares_at_the_fermi_level_percent": {"Pt 5d": 17, "Cu 3d": 15, "the rest": 68}, "states_at_the_fermi_level_per_eV_per_atom_of_its_element": {"Pt 5d": 0.17, "Cu 3d": 0.074}}, "ground_state": {"method": "r²SCAN", "program": "our DFT code", "energy_above_hull_meV_per_atom": 89, "magnetic_order": "none"}, "notes_on_the_results": {"notes": ["Within 1.5 eV of the Fermi level the density of states, per eV and atom and averaged over about 0.1 eV, is highest (2.08) at the lower end of that range. Within 1.5 eV of the Fermi level it is lowest (0.25) at +0.30 eV.", "The rest of the states lies in shells that aren't named, such as most elements' outer s, or in no orbital, as between the atoms. At the Fermi level it is so large that the named shells are a poor description. Most metals' empty p shells aren't projected on, so their neighbours' counts and shares take in part of that weight."]}, "run_times": {"this_property": ["Our DFT code, r²SCAN single point with density of states (4 atoms, 11×11×11 k-mesh, 19×19×19 k-mesh for the density of states): 79 s on 4 vCPUs (Intel Xeon)."]}}